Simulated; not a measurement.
{"formula": "Fe2Pd3Pt3", "space_group": "Pmmm", "property": "relaxed structure and formation energy", "method": {"name": "r²SCAN", "program": "dft", "known_error": "On magnetic metals in our tests, it missed measured formation enthalpies by 0.08 eV per atom and volumes by 2% on average. Its competing phases and elements may have used any of our builds. Put on one zero, their energies agreed within 0.13 meV per atom in nine of ten, but about one magnetic run in fifty ended in another state."}, "notes": ["A learned potential took the relaxation's first steps, and DFT finished it. No distortion of lower symmetry was looked for, except any that an order of spins or orbitals brings, so the crystal may be unstable against one.", "The values with spin–orbit coupling rest on a further run, with no atom moved and the spins started along c. All the others leave it out.", "The hull is built from a list of measured and predicted phases of these elements, in the same method. Most of those were relaxed by a learned potential and then loosely by DFT, which in a few left the potential's cell as it was.", "In our tests the cohesive energies of 22 transition metals missed by 0.4 eV per atom on average, and a compound carries its elements' errors in proportion.", "The states at the Fermi level are averaged over about 0.1 eV.", "A label such as Pd1 counts that element's sites, in the structure's order.", "The formation energy is relative to ferromagnetic bcc Fe, fcc Pd (ferromagnetic in r²SCAN, unlike the real metal; the moments lower that metal by about 10 meV per Pd atom) and fcc Pt.", "Our list of phases has no other structure of this formula, so none was compared.", "r²SCAN puts the magnetic metals Cr, Fe and Co too low in energy beside many of their compounds, so one that has been made can seem unstable, most of all where that element is among its competing phases. In our tests, the formation energies of CoSb, Co₂P, Zr₂Co, HfCo₂, FeGe, FeSi and Cr₃Si lay about 0.1 to 0.2 eV per atom above measured ones, but those of Pt's alloys with Cr or Fe (CrPt₃, FePt, FePt₃ and Fe₃Pt) lay about as far below.", "r²SCAN can give a metal moments that are too large, or that the real one lacks, and can choose the wrong order."], "caution": "Some of these results are doubtful; see the notes after them.", "values": {"formation_energy_eV_per_atom": -0.233, "energy_above_hull_meV_per_atom": 5, "cohesive_energy_eV_per_atom": 5.07, "band_gap_eV": 0.0, "states_at_fermi_level_per_eV_per_atom": 0.62, "unenhanced_sommerfeld_coefficient_mJ_per_K2_per_mol_of_atoms": 1.47, "density_g_per_cm3": 14.51, "volume_Å3_per_atom": 14.54, "magnetic_order": "ferromagnetic", "kind_of_order_is_decided_in_this_method": false, "net_moment_μB_per_formula_unit": 9.36, "formation_energy_with_spin_orbit_eV_per_atom": -0.223, "band_gap_with_spin_orbit_eV": 0.0, "states_at_fermi_level_with_spin_orbit_per_eV_per_atom": 0.67, "dimensions_of_bonding": 3, "is_polar": false, "nearest_neighbours_Å": {"Pd–Pd": 2.72, "Fe–Pt": 2.73, "Pd–Pt": 2.73}, "neighbours": {"Fe": "6 Pt (4 at 2.73 and 2 at 2.74 Å) and 6 Pd (2 at 2.74 and 4 at 2.75 Å) [cuboctahedron]", "Pd1": "4 Pd at 2.72 Å, 4 Fe at 2.74 Å and 4 Pt at 2.75 Å [cuboctahedron]", "Pd2": "2 Pd at 2.72 Å, 6 Pt (2 at 2.73, 2 at 2.74 and 2 at 2.75 Å) and 4 Fe at 2.75 Å [cuboctahedron]", "Pt1": "4 Fe at 2.73 Å and 8 Pd (4 at 2.74 and 4 at 2.75 Å) [cuboctahedron]", "Pt2": "4 Fe at 2.73 Å, 4 Pt at 2.75 Å and 4 Pd at 2.75 Å [cuboctahedron]", "Pt3": "4 Pd at 2.73 Å, 4 Fe at 2.74 Å and 4 Pt at 2.75 Å [cuboctahedron]"}, "shortest_distances_of_other_pairs_Å": {"Fe–Fe": 3.85}, "lowest_mixture_of_other_formulas": [{"formula": "FePdPt2", "space_group": "P4/mmm", "share_of_atoms": 0.722, "formation_energy_eV_per_atom": -0.261, "structure_is_by_analogy": true}, {"formula": "Fe2Pd7", "space_group": "Fmmm", "share_of_atoms": 0.25, "formation_energy_eV_per_atom": -0.157, "structure_is_by_analogy": true}, {"formula": "FePt", "space_group": "P4/mmm", "share_of_atoms": 0.028, "formation_energy_eV_per_atom": -0.341, "structure_is_from": "the Materials Project"}], "energy_above_that_mixture_meV_per_atom": 5}, "structure": {"cell": {"a": 3.866, "b": 3.905, "c": 7.706}, "sites": [["Fe", "2q", 0, 0, 0.2502], ["Pd", "1e", 0, 0.5, 0], ["Pd", "2t", 0.5, 0.5, 0.249], ["Pt", "1b", 0.5, 0, 0], ["Pt", "1d", 0.5, 0, 0.5], ["Pt", "1g", 0, 0.5, 0.5]], "relaxed_in": "r²SCAN", "before_relaxation": {"source": "a calculated one from the Alexandria database", "space_group": "Pmmm", "cell": {"a": 3.902, "b": 3.924, "c": 7.769}, "sites": [["Fe", "2q", 0, 0, 0.2504], ["Pd", "1e", 0, 0.5, 0], ["Pd", "2t", 0.5, 0.5, 0.2494], ["Pt", "1b", 0.5, 0, 0], ["Pt", "1d", 0.5, 0, 0.5], ["Pt", "1g", 0, 0.5, 0.5]]}}, "notes_on_the_results": {"notes": ["The magnetic order is undecided, since the lowest states are too close to rank with confidence."]}, "run_times": {"relaxation_and_ground_state": ["The learned potential PET-OMat, first guess at the structure, which DFT may not use (8 atoms): 8 s on 4 vCPUs (Intel Xeon).", "r²SCAN single point, 8 runs (8 atoms): from 11 s (294 k-points, light settings) to 22 s (294 k-points, spin-polarised, light settings) on 4 vCPUs (AMD EPYC), summing to 2.3 min.", "r²SCAN single point, 17 runs (spin-polarised): from 8 s (16 atoms, 160 k-points, light settings) to 27 s (32 atoms, 80 k-points, light settings) on 16 vCPUs (AMD EPYC), summing to 3.9 min.", "r²SCAN relaxation, 3 runs (8 atoms, spin-polarised): from 13 s (320 k-points, 4 steps) to 23 s (800 k-points, 4 steps) on 16 vCPUs (AMD EPYC), summing to 54 s.", "r²SCAN single point with band energies (8 atoms, 800 k-points, bands at 330 k-points, spin-polarised): 24 s on 16 vCPUs (AMD EPYC).", "r²SCAN single point with density of states (8 atoms, 160 k-points, 1,280-point k-mesh for the density of states, spin-polarised): 14 s on 16 vCPUs (AMD EPYC).", "r²SCAN+SOC single point with density of states (8 atoms, 160 k-points, 1,280-point k-mesh for the density of states): 38 s on 16 vCPUs (AMD EPYC).", "Together these used 1.8 vCPU-hours."]}}